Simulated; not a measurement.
{"formula": "CaCu2O3", "space_group": "Cmmm", "property": "shifts of the vibrations at Γ with pressure", "method": {"name": "harmonic modes at Γ, from force constants by displacements in r²SCAN, in cells with 2% less and more volume, with the shape and atoms relaxed, in the same magnetic order", "program": "The DFT code, with our own scripts for the modes and their slopes", "known_error": "We haven't tested a magnet's slopes against measurement, but in 14 insulators without moments, half of 62 measured slopes, all under 10 cm⁻¹ per GPa, were met within 0.4."}, "notes": ["A Grüneisen parameter is −d ln ν/d ln V, and a slope is that times the frequency over the bulk modulus, both at zero pressure and 0 K.", "In our tests, two codes' Grüneisen parameters differed by up to 0.15 for lines above 170 cm⁻¹, and mostly by up to 0.4 for those from 90 to 150, and none under 90 was compared. For a line near 90 cm⁻¹ that pressure softens fast, they were −5.9 and −4.4.", "Polar modes are taken at their transverse frequencies.", "The magnetic order lowers the symmetry, and so splits some lines. Their means are given.", "Wavevectors q are in the reciprocal axes of the conventional cell. After ≡ comes the shortest equivalent one.", "The remaining notes are on the crystal's structure and ground state.", "r²SCAN can choose the wrong magnetic order, or give one to a crystal that really has none."], "caution": "Some of these results are doubtful; see the notes after them.", "structure": {"cell": {"a": 3.871, "b": 11.393, "c": 3.224}, "sites": [["Ca", "2a", 0, 0, 0], ["Cu", "4j", 0, 0.334, 0.5], ["O", "2c", 0.5, 0, 0.5], ["O", "4j", 0, 0.166, 0.5]], "relaxed_in": "r²SCAN", "starting_structure": "a calculated one from the Open Quantum Materials Database"}, "values": {"highest_mode_slope_cm-1_per_GPa": 4.1, "highest_mode_gruneisen_parameter": 0.64, "least_gruneisen_parameter_of_modes_from_50_cm-1": -0.8, "modes": [{"frequency_cm-1": 82, "symmetry": "B1u", "allowed_in": "infrared", "gruneisen_parameter": 10.1, "slope_cm-1_per_GPa": 8.3, "kinetic_energy_and_motion": "O 96%"}, {"frequency_cm-1": 123, "symmetry": "B3g", "allowed_in": "Raman", "gruneisen_parameter": -0.8, "slope_cm-1_per_GPa": -1.0, "kinetic_energy_and_motion": "Cu 96%"}, {"frequency_cm-1": 167, "symmetry": "B1u", "allowed_in": "infrared", "gruneisen_parameter": 2.9, "slope_cm-1_per_GPa": 4.8, "kinetic_energy_and_motion": "Ca 75%, Cu 22%"}, {"frequency_cm-1": 191, "symmetry": "B3u", "allowed_in": "infrared", "gruneisen_parameter": 2.12, "slope_cm-1_per_GPa": 4.1, "kinetic_energy_and_motion": "Ca 81%, Cu 15%"}, {"frequency_cm-1": 196, "symmetry": "B3g", "allowed_in": "Raman", "gruneisen_parameter": 0.65, "slope_cm-1_per_GPa": 1.3, "kinetic_energy_and_motion": "O 96%"}, {"frequency_cm-1": 228, "symmetry": "B1g", "allowed_in": "Raman", "gruneisen_parameter": 0.31, "slope_cm-1_per_GPa": 0.7, "kinetic_energy_and_motion": "Cu 89%"}, {"frequency_cm-1": 228, "symmetry": "B2u", "allowed_in": "infrared", "gruneisen_parameter": 2.2, "slope_cm-1_per_GPa": 5.1, "kinetic_energy_and_motion": "Ca 81%"}, {"frequency_cm-1": 260, "symmetry": "B1u", "allowed_in": "infrared", "gruneisen_parameter": 0.65, "slope_cm-1_per_GPa": 1.7, "kinetic_energy_and_motion": "O 78%, Cu 17%"}, {"frequency_cm-1": 302, "symmetry": "B3u", "allowed_in": "infrared", "gruneisen_parameter": 1.67, "slope_cm-1_per_GPa": 5.1, "kinetic_energy_and_motion": "O 91%"}, {"frequency_cm-1": 314, "symmetry": "Ag", "allowed_in": "Raman", "gruneisen_parameter": 0.53, "slope_cm-1_per_GPa": 1.7, "kinetic_energy_and_motion": "Cu 93%"}, {"frequency_cm-1": 500, "symmetry": "B2u", "allowed_in": "infrared", "gruneisen_parameter": 0.73, "slope_cm-1_per_GPa": 3.7, "kinetic_energy_and_motion": "O 80%, Cu 20%; stretches Cu–O"}, {"frequency_cm-1": 522, "symmetry": "Ag", "allowed_in": "Raman", "gruneisen_parameter": 0.88, "slope_cm-1_per_GPa": 4.6, "kinetic_energy_and_motion": "O 93%; stretches Cu–O"}, {"frequency_cm-1": 555, "symmetry": "B3u", "allowed_in": "infrared", "gruneisen_parameter": 1.21, "slope_cm-1_per_GPa": 6.8, "kinetic_energy_and_motion": "O 83%, Cu 17%; stretches Cu–O"}, {"frequency_cm-1": 587, "symmetry": "B1g", "allowed_in": "Raman", "gruneisen_parameter": 1.08, "slope_cm-1_per_GPa": 6.4, "kinetic_energy_and_motion": "O 89%; stretches Cu–O"}, {"frequency_cm-1": 632, "symmetry": "B2u", "allowed_in": "infrared", "gruneisen_parameter": 0.64, "slope_cm-1_per_GPa": 4.1, "kinetic_energy_and_motion": "O 92%; stretches Cu–O"}], "bulk_modulus_GPa": 99, "percent_change_of_axes_for_1_percent_of_volume": {"a": 0.18, "b": 0.13, "c": 0.69}}, "ground_state": {"method": "r²SCAN", "program": "dft", "energy_above_hull_meV_per_atom": 41, "magnetic_order": "antiferromagnetic"}, "notes_on_the_results": {"notes": ["Its harmonic spectrum, by frozen waves, has a mode of 14i cm⁻¹ at the zone-boundary point q = (1, 0, 0) ≡ (0, 1, 0), so the crystal may distort at 0 K, and all of this is for the undistorted structure.", "The remaining notes are on the crystal's structure and ground state.", "Without a U, the gap in r²SCAN of a compound with moments on an open d shell can be several times too narrow."]}, "run_times": {"this_property": ["r²SCAN relaxation in a fixed cell, 7 runs (12 atoms, 300 k-points, spin-polarised): from 14 s (2 steps) to 21 s (3 steps) on 16 vCPUs (AMD EPYC), summing to 2.0 min.", "r²SCAN finite-difference Γ-point phonons with their ground state, 3 runs (12 atoms, 160 k-points, spin-polarised): 2.2 to 3.3 min each on 16 vCPUs (Intel Xeon), summing to 8.2 min.", "Together these used 2.7 vCPU-hours."]}}